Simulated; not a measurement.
{"formula": "Fe5Co6Zn", "space_group": "Immm", "property": "relaxed structure and formation energy", "method": {"name": "r²SCAN", "program": "dft", "known_error": "On magnetic metals in our tests, it missed measured formation enthalpies by 0.08 eV per atom and volumes by 2% on average. Its competing phases and elements may have used any of our builds. Put on one zero, their energies agreed within 0.13 meV per atom in nine of ten, but about one magnetic run in fifty ended in another state."}, "notes": ["A learned potential took the relaxation's first steps, and DFT finished it. No distortion of lower symmetry was looked for, except any that an order of spins or orbitals brings, so the crystal may be unstable against one.", "The hull is built from a list of measured and predicted phases of these elements, in the same method. Most of those were relaxed by a learned potential and then loosely by DFT, which in a few left the potential's cell as it was.", "In our tests the cohesive energies of 22 transition metals missed by 0.4 eV per atom on average, and a compound carries its elements' errors in proportion.", "The states at the Fermi level are averaged over about 0.1 eV.", "A label such as Fe1 counts that element's sites, in the structure's order.", "Our list of phases has no other structure of this formula, so none was compared.", "r²SCAN puts the magnetic metals Cr, Fe and Co too low in energy beside many of their compounds, so one that has been made can seem unstable, most of all where that element is among its competing phases. In our tests, the formation energies of CoSb, Co₂P, Zr₂Co, HfCo₂, FeGe, FeSi and Cr₃Si lay about 0.1 to 0.2 eV per atom above measured ones, but those of Pt's alloys with Cr or Fe (CrPt₃, FePt, FePt₃ and Fe₃Pt) lay about as far below.", "r²SCAN can give a metal moments that are too large, or that the real one lacks, and can choose the wrong order."], "structure": {"cell": {"a": 4.003, "b": 5.676, "c": 12.017}, "sites": [["Fe", "2a", 0, 0, 0], ["Fe", "4i", 0, 0, 0.3362], ["Fe", "4j", 0.5, 0, 0.167], ["Co", "4h", 0, 0.2589, 0.5], ["Co", "8l", 0, 0.2453, 0.1701], ["Zn", "2d", 0.5, 0, 0.5]], "relaxed_in": "r²SCAN", "before_relaxation": {"source": "a calculated one from the Alexandria database", "space_group": "Immm", "cell": {"a": 4.021, "b": 5.721, "c": 12.07}, "sites": [["Fe", "2a", 0, 0, 0], ["Fe", "4i", 0, 0, 0.3356], ["Fe", "4j", 0.5, 0, 0.1668], ["Co", "4h", 0, 0.2585, 0.5], ["Co", "8l", 0, 0.2457, 0.1699], ["Zn", "2d", 0.5, 0, 0.5]]}}, "values": {"formation_energy_eV_per_atom": -0.185, "energy_above_hull_meV_per_atom": 7, "cohesive_energy_eV_per_atom": 4.62, "band_gap_eV": 0.0, "states_at_fermi_level_per_eV_per_atom": 0.15, "unenhanced_sommerfeld_coefficient_mJ_per_K2_per_mol_of_atoms": 0.35, "density_g_per_cm3": 8.49, "volume_Å3_per_atom": 11.38, "magnetic_order": "ferromagnetic", "kind_of_order_is_decided_in_this_method": true, "net_moment_μB_per_formula_unit": 24.0, "dimensions_of_bonding": 3, "is_polar": false, "nearest_neighbours_Å": {"Fe–Co": 2.42, "Co–Zn": 2.48}, "neighbours": {"Fe1": "8 Co (4 at 2.42 and 4 at 2.47 Å), 4 Fe at 2.83 Å and 2 Zn at 2.84 Å", "Fe2": "8 Co (2 at 2.43, 2 at 2.46 and 4 at 2.47 Å), 2 Zn at 2.81 Å and 4 Fe (2 at 2.84 and 2 at 2.85 Å)", "Fe3": "8 Co (4 at 2.43 and 4 at 2.44 Å) and 6 Fe (2 at 2.83, 2 at 2.84 and 2 at 2.85 Å)", "Co1": "6 Fe (2 at 2.42, 2 at 2.43 and 2 at 2.46 Å), 2 Zn at 2.48 Å and 6 Co (1 at 2.74, 4 at 2.86 and 1 at 2.94 Å)", "Co2": "7 Fe (2 at 2.43, 2 at 2.44 and 3 at 2.47 Å), 1 Zn at 2.50 Å and 6 Co at 2.77 to 2.89 Å", "Zn": "8 Co (4 at 2.48 and 4 at 2.50 Å) and 6 Fe (4 at 2.81 and 2 at 2.84 Å)"}, "lowest_mixture_of_other_formulas": [{"formula": "FeCo", "space_group": "Pm-3m", "share_of_atoms": 0.667, "formation_energy_eV_per_atom": -0.219, "structure_is_from": "the Materials Project"}, {"formula": "Fe3Co4", "space_group": "I4/mmm", "share_of_atoms": 0.194, "formation_energy_eV_per_atom": -0.189, "structure_is_from": "Alexandria"}, {"formula": "Co2Zn3", "space_group": "P4_132", "share_of_atoms": 0.139, "formation_energy_eV_per_atom": -0.069, "structure_is_from": "our own calculations"}], "energy_above_that_mixture_meV_per_atom": 7}, "notes_on_the_results": {"notes": ["The formation energy is relative to ferromagnetic bcc Fe, ferromagnetic fcc Co (lower in r²SCAN than its usual form) and hcp Zn.", "The relaxed crystal is itself among the listed phases, one from Alexandria."]}, "run_times": {"relaxation_and_ground_state": ["The learned potential PET-OMat, first guess at the structure, which DFT may not use (12 atoms): 8 s on 4 vCPUs (Intel Xeon).", "r²SCAN single point, 2 runs (12 atoms): 11 s (64 k-points, spin-polarised) and 17 s (320 k-points, light settings) on 4 vCPUs (AMD EPYC).", "r²SCAN single point, 39 runs (spin-polarised): from 9 s (12 atoms, 320 k-points, light settings) to 72 s (24 atoms, 160 k-points, light settings) on 16 vCPUs (AMD EPYC), summing to 14 min.", "r²SCAN relaxation, 5 runs (spin-polarised): from 15 s (12 atoms, 243 k-points, 4 steps) to 2.0 min (48 atoms, 105 k-points, 7 steps) on 16 vCPUs (AMD EPYC), summing to 4.3 min.", "r²SCAN single point with band energies, 2 runs (12 atoms, 576 k-points, spin-polarised): 18 s (bands at 26 k-points) and 41 s (bands at 249 k-points) on 16 vCPUs (AMD EPYC).", "Together these used 5.1 vCPU-hours."]}}